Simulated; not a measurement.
{"film": "amorphous In–Ga–Zn oxide (In:Ga:Zn = 5:1:3)", "defect": "an added O₂ molecule", "series": "O₂ molecules in amorphous In–Ga–Zn oxide (In:Ga:Zn = 5:1:3), from site to site", "method": "Plane-wave PAW DFT in our DFT code, at the one k-point (¼, ¼, ¼) and at the film's own fixed lattice. r²SCAN found the structures, with the middle of a smooth cutoff at 330 eV in the searches and then at 540 eV. HSE06, DD-PBE0 and HISS are single points at those structures, at 510 eV. DD-PBE0 has 1/ε∞ = 0.255 of exact exchange, by the film's calculated ε∞, and HISS is a double range-separated hybrid. An even number of electrons was relaxed without spin, and then tested for a lower magnetic state in r²SCAN, but not in the hybrids. \"HSE06, relaxed\" is no single point, but has each structure converged again in HSE06. At each charge DFT relaxed starting structures about the site. Where a first round of those gave a form of the wanted sort, with an even number of electrons, a learned potential proposed more. The lowest form of that sort was taken, which needn't be the lowest in the cell. Where hops were searched, it then settled, step by step, into any lower minimum that it reaches with its charge kept, either over less than 0.2 eV or, if that minimum is no hop away, by a way no higher than its lowest hop. The film wasn't annealed about it. The two added O stay bonded: as a molecule at 0, a superoxide at −1 and a peroxide at −2. Unlike other even forms, the molecule was relaxed with spin, as a triplet, and has to keep at least 1.4 of its spin of 2 on its own atoms. Two separate added O may lie lower, and so may the charge −4, as two oxide ions. The first starts lay within about 3.5 Å of the chosen O, and were followed wherever they relaxed to. No dispersion correction was added, which would lower a molecule's energy in the film. Its turning and rattling are treated as harmonic vibrations, which is crude in a wide void. A formation energy has the Fermi level at the same method's conduction edge, counts O from ½O₂ at rest, and has Kumagai and Oba's correction for a charge's images. A level (q/q′) is the Fermi level at which those charges' lowest forms tie. Unless they say otherwise, levels are counted from the same method's conduction edge in the perfect cell, with its atoms at rest, so a positive one is in the band. The valence edge is that cell's highest filled level, and a level under it means that the holes would rather be in the band. Two charges' forms may lie at different places, and what is calculated from both then includes the energy of that move. The edges are from a 2×2×2 mesh through Γ. Electrons that spread over more than a quarter of the atoms are the band's, and give no value. Atoms' charges and spins, lengths and harmonic wavenumbers are r²SCAN's, the last with all but the defect's own atoms held. A free energy adds the ideal gases, those atoms' modes and an O₂'s spin states, less the chosen O's three modes for each O of the film that those atoms include or replace, and no other change in the film's vibrations or edges. To see whether the glass itself had relaxed, each of r²SCAN's forms was undone and relaxed, which can miss a gain. A form one hop away wasn't, and may include one. It's the end of a hop that was recorded, and others may end lower. In, Ga and Zn count as bonded to O, F or N within 2.65, 2.35 and 2.5 Å, and to Cl within 0.35 more. Two anions are bonded within 2.1 Å, or 2.3 with Cl. A metal's count of O leaves out an added O₂. Its bond to O is broken or made if it passes that length by 0.15 Å on both sides. Coordinates are in Å from the middle of the defect's anions, or from the O that has most of a lone hole, as are a form's distances to the chosen site and to other forms. The film's change leaves out any atom that is added or taken out, with its bonds.", "film's_making": "The film is modelled by 6 cubic, periodic and stoichiometric cells of 168 atoms, with no surface and no hydrogen of their own. A learned potential cooled each from a melt, at 10 K/ps from 1,900 to 700 K, at no pressure. 2 more of this film's cells were dropped for beginning to crystallise. r²SCAN relaxed the cells to zero pressure, though a cube keeps a shear stress of about 1 GPa, and aged them: it put a vacancy (neutral, and +2) or a proton at each O, or a hydride beside each metal atom, relaxed, undid that and relaxed again, and kept any form that was over 0.04 eV lower with no O–O or metal–metal bond. A wider search can still find lower ones. A sputtered or ALD film isn't made so, and its structure may differ.", "known_errors": "At 30 sites of ten such defects in three compositions, r²SCAN's search was repeated with up to twice the starts and other random shakes. Of their 55 forms, 51 kept their energy within 0.05 eV. The other four differed by 0.3 to 0.5 eV (20 to 35% of r²SCAN's mean gap), two each way, so a search can miss a lower form. In cells four times as large, relaxed again in r²SCAN at the lower cutoff and with no new search, 55 formation energies moved by 0.13 eV, and 39 levels by 0.12 (root mean squares; both about 9% of that gap). Those of charged added O, of two holes and of two trapped electrons moved by up to 0.5. At the same structures, 16 r²SCAN levels differed in VASP by 0.04 eV, and 47 formation energies by 0.08 (root mean squares; 3 and 6% of that gap). From each method's conduction edge, 27 two-electron levels of added O, and of N, F or Cl in an O's place, lay on average 0.60 eV higher in r²SCAN than in the RPA with G₀W₀'s edge, and 0.42 higher in HSE06 (20 and 14% of G₀W₀'s gap). DD-PBE0's and HISS's differed from the RPA's by 2 and 4% of it (root mean squares).", "lab_check": "No energy or level of this defect in an amorphous film was compared with a measurement, so those and their trends with composition are unchecked. We found no sound measured energy of a peroxide of In, Ga or Zn. In crystals, the enthalpies of making Li₂O₂, SrO₂ and BaO₂ from their metals' oxides and O₂ were compared with measured ones, at 298 K and with r²SCAN's harmonic modes. HSE06's were too high by 0.29 eV for each added O (a root mean square; 49% of their size), which misses our bar of 0.2 eV, DD-PBE0's by 49%, HISS's by 41% and r²SCAN's by 27%. HSE06's changes between metals were off by 17% of the measured changes, within our bar of 50%. HSE06's gap of amorphous InGaZnO₄ is 21% under measured ones, and DD-PBE0's and HISS's are 8 to 9% over.", "cell": {"atoms": "In40 Ga8 Zn24 O96", "side_Å": 12.97, "film's_density_g/cm³": 6.31}, "site": "cell 2, site 94, an O that was chosen beside its cell's widest void, though its defect then led to a lower form of the cell", "cell's_gap_eV": {"r²SCAN": 0.81, "HSE06": 1.89, "DD-PBE0": 2.62, "HISS": 2.75, "HSE06, relaxed": 1.94}, "calculated_static_permittivity_in_the_correction": 14.3, "charges": [{"charge": "0", "starting_structures": "37, of which 4 shared their charge with a band, or had another spin on the molecule", "it_is": "a triplet O₂ molecule", "bonds": ["O–O at 1.225 Å"], "its_anions": [{"atom": "O", "its_metals_(and_how_many_O_each_has)": "none", "Bader_charge_e": -0.02, "spin": 0.94}, {"atom": "O", "its_metals_(and_how_many_O_each_has)": "In at 2.59 Å (5 O)", "Bader_charge_e": -0.18, "spin": 0.78}], "from_the_chosen_site_Å": 2.39, "film's_change": {"furthest_move": "Zn by 1.24 Å", "move_over_0.5_Å": "2 Zn and 5 O", "bonds_broken": "3 In–O and 2 Zn–O", "bonds_made": "1 In–O and 3 Zn–O"}, "atoms_within_3.5_Å_xyz": "O 0.29 -0.54 -0.03; O -0.28 0.54 0.03; O -0.91 -2.07 -1.57; O -0.18 1.16 -2.65; O 2.02 1.26 1.65; In -2.84 0.53 -0.37; Zn 1.33 2.60 0.50; O -2.21 1.49 1.53; O 2.46 -0.81 -1.76; O 2.17 -1.43 1.76; In 3.12 -0.29 0.23; O -2.80 -1.37 0.44; O -0.73 -1.45 2.76; O 2.66 1.73 -0.83; In 1.22 -0.07 3.10; Zn -1.63 -2.56 1.46; In -1.05 -0.69 -3.19; In 1.91 1.01 -2.71; Zn -2.06 -0.04 2.81", "its_own_atoms'_wavenumbers_cm⁻¹": [1431, 254, 186, 161, 111, 100], "formation_energy_eV": {"r²SCAN": 0.3, "HSE06": 0.68, "DD-PBE0": 0.66, "HISS": 0.48, "HSE06, relaxed": 0.64}, "to_add_for_a_free_energy_eV": {"against": "0.2 bar of O₂", "100 °C": 0.63}}, {"charge": "−1", "starting_structures": "14, of which 1 shared their charge with a band, or had another spin on the molecule", "it_is": "a superoxide ion", "bonds": ["O–O at 1.327 Å"], "its_anions": [{"atom": "O", "its_metals_(and_how_many_O_each_has)": "Zn at 2.09 Å (4 O)", "Bader_charge_e": -0.38, "spin": 0.46}, {"atom": "O", "its_metals_(and_how_many_O_each_has)": "Zn at 2.27 Å (4 O), In at 2.37 Å (5 O)", "Bader_charge_e": -0.43, "spin": 0.45}], "from_the_chosen_site_Å": 2.76, "film's_change": {"furthest_move": "Zn by 0.77 Å", "move_over_0.5_Å": "2 Zn and 3 O", "bonds_broken": "1 In–O and 2 Zn–O", "bonds_made": "2 Zn–O"}, "atoms_within_3.5_Å_xyz": "O 0.35 -0.55 0.15; O -0.35 0.55 -0.15; Zn 1.21 2.12 0.35; Zn -0.75 -2.23 0.74; In -2.68 0.24 -0.43; O 2.08 0.95 1.58; O -0.16 0.75 -2.81; O -0.81 -2.45 -1.42; O -2.29 1.17 1.55; In 3.05 -0.66 0.11; O 2.66 1.31 -0.96; O -2.63 -1.61 0.54; O -0.56 -1.73 2.63; In 1.26 -0.41 2.98; O 2.20 -1.83 1.64; Zn -1.97 -0.44 2.70; O 2.52 -1.24 -1.90; In 1.92 0.58 -2.84", "its_own_atoms'_wavenumbers_cm⁻¹": [1160, 410, 282, 212, 206, 160], "highest_filled_Kohn–Sham_level,_where_it's_over_the_valence_edge_and_lies_at_the_defect,_from_the_conduction_edge_eV": {"r²SCAN": -0.55, "HSE06": -1.7, "DD-PBE0": -2.44, "HSE06, relaxed": -1.71}, "formation_energy_eV": {"r²SCAN": 0.07, "HSE06": 0.27, "DD-PBE0": -0.07, "HISS": -0.39, "HSE06, relaxed": 0.18}, "of_which_the_images'_correction_in_r²SCAN_eV": 0.04, "to_add_for_a_free_energy_eV": {"against": "0.2 bar of O₂", "100 °C": 0.7}}, {"charge": "−2", "starting_structures": "40", "it_is": "a peroxide ion", "bonds": ["O–O at 1.481 Å"], "its_anions": [{"atom": "O", "its_metals_(and_how_many_O_each_has)": "Zn at 1.99 Å (4 O), In at 2.25 Å (5 O)", "Bader_charge_e": -0.71}, {"atom": "O", "its_metals_(and_how_many_O_each_has)": "Zn at 2.07 Å (4 O), In at 2.22 Å (5 O)", "Bader_charge_e": -0.73}], "from_the_chosen_site_Å": 2.87, "film's_change": {"furthest_move": "Zn by 1.05 Å", "move_over_0.5_Å": "3 Zn, 3 O and 1 In", "bonds_broken": "2 In–O and 3 Zn–O", "bonds_made": "3 Zn–O"}, "its_own_atoms'_wavenumbers_cm⁻¹": [874, 520, 408, 242, 227, 174], "highest_filled_Kohn–Sham_level,_where_it's_over_the_valence_edge_and_lies_at_the_defect,_from_the_conduction_edge_eV": {"r²SCAN": 0.01, "HSE06": -1.1, "DD-PBE0": -1.85, "HISS": -2.14}, "formation_energy_eV": {"r²SCAN": 0.44, "HSE06": 0.44, "DD-PBE0": -0.22, "HISS": -0.72}, "of_which_the_images'_correction_in_r²SCAN_eV": 0.22, "to_add_for_a_free_energy_eV": {"against": "0.2 bar of O₂"}}], "between_the_charges'_forms_in_r²SCAN_Å": {"0 and −1": 0.4, "0 and −2": 0.5, "−1 and −2": 0.1}, "levels_from_the_conduction_edge_eV": {"(0/−2)": {"r²SCAN": 0.07, "HSE06": -0.12, "DD-PBE0": -0.44, "HISS": -0.6}, "(0/−1)": {"r²SCAN": -0.23, "HSE06": -0.41, "DD-PBE0": -0.73, "HISS": -0.87, "HSE06, relaxed": -0.47}, "(−1/−2)": {"r²SCAN": 0.37, "HSE06": 0.17, "DD-PBE0": -0.15, "HISS": -0.32}}, "correlation_energy_U,_the_second_electron's_level_less_the_first's_eV": {"r²SCAN": 0.61, "HSE06": 0.58, "DD-PBE0": 0.59, "HISS": 0.54}, "stablest_of_these_charges_at_the_conduction_edge,_before_any_hop": {"r²SCAN": "−1", "HSE06": "−1", "DD-PBE0": "−2", "HISS": "−2"}, "those_methods_agree_on_it": false, "notes": ["Adding this defect and undoing it lowered the cell by 0.13 eV in r²SCAN, so the search began again from the lower cell, in which the chosen O may have moved, and all values are counted from that.", "At charge −2, in r²SCAN, the highest filled level lies over the conduction edge or within 0.3 eV of it, so in a larger cell the band may take its electrons.", "At charge −2, relaxing in HSE06 led to another structure, with a move of 0.7 Å, so that has no value."], "note_on_the_runs": "A run of rough relaxations has up to four, with the time of all and the steps of the longest.", "run_times": ["rough r²SCAN relaxations of a search, in our DFT code, 18 runs (168 to 170 atoms): 31 to 2,719 s each on 8 vCPUs (AMD EPYC, AMD EPYC 9755, Intel Xeon).", "rough r²SCAN relaxations of a search, in our DFT code, 46 runs (168 to 170 atoms): 72 to 1,997 s each on 4 vCPUs (AMD EPYC, Intel Xeon).", "relaxations with a learned potential, and not DFT, 4 runs (170 atoms): 7 to 10 s each on one shared H100.", "r²SCAN relaxation and single point, in our DFT code, 7 runs (168 to 170 atoms): 153 to 865 s each on 8 vCPUs (AMD EPYC, AMD EPYC 9755, Intel Xeon).", "r²SCAN relaxation and single point, in our DFT code (170 atoms): 419 s on 16 vCPUs (AMD EPYC).", "single points in HSE06, DD-PBE0, HISS, with the search for lower states, in our DFT code, 4 runs (168 to 170 atoms): 42 to 287 s each on one H100.", "HSE06 relaxation and single point, in our DFT code, 4 runs (168 to 170 atoms): 26 to 99 s each on one H100.", "r²SCAN force constants by finite differences, in our DFT code, 4 runs (168 to 170 atoms): 340 to 1,299 s each on 8 vCPUs (AMD EPYC).", "the molecule O₂ in each method, in our DFT code (2 atoms): 43 s on one H200.", "single points in r²SCAN, HSE06, DD-PBE0, HISS, with the search for lower states, in our DFT code (168 atoms): 125 s on one H100.", "single points in HSE06, with the search for lower states, in our DFT code (168 atoms): 40 s on one H100."]}